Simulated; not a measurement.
{"formula": "YMg2Au4Al", "space_group": "R-3m", "property": "Bader charges", "method": {"name": "r²SCAN, with Bader's analysis of the density", "program": "our DFT code", "known_error": "In our tests on over 100 crystals, our DFT code's and VASP's mean charges of an element differed by 0.01 e in the median, and by about 0.3 e at most, in perchlorates, where our DFT code's match a calculation with all the electrons."}, "notes": ["Sites are numbered by element in the order of the structure's list, and are given only where an element's atoms differ by 0.05 e or more.", "A Bader charge is not an oxidation state: in a salt it's usually smaller, and in an alloy it also counts how the atoms share the space.", "Our own script averages the atoms' charges, and gives any maximum of the density on a bond between two like atoms of a non-metal or metalloid to those atoms.", "Electrons between the atoms, as in an electride, count as an atom's unless the density has a maximum there.", "The values leave out spin–orbit coupling."], "values": {"mean_charges_e": {"Y": 1.82, "Mg": 1.6, "Au": -1.67, "Al": 1.69}, "charges_of_unlike_sites_e": {"Au1": -1.52, "Au2": -1.83}, "mean_basin_volumes_Å3": {"Y": 15.6, "Mg": 5.9, "Au": 28.9, "Al": 8.0}}, "structure": {"cell": {"a": 4.533, "c": 25.45}, "sites": [["Y", "3a", 0, 0, 0], ["Mg", "6c", 0, 0, 0.2422], ["Au", "6c", 0, 0, 0.1308], ["Au", "6c", 0, 0, 0.3945], ["Al", "3b", 0, 0, 0.5]], "relaxed_in": "r²SCAN", "starting_structure": "a calculated one from the Alexandria database"}, "ground_state": {"method": "r²SCAN", "program": "our DFT code", "energy_above_hull_meV_per_atom": 75, "magnetic_order": "none"}, "run_times": {"this_property": ["Our DFT code, r²SCAN single point with Bader charges (8 atoms, 722 k-points): 23 s on 4 vCPUs (AMD EPYC)."]}}